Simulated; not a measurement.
{"formula": "Ti6C4As", "space_group": "Cmcm", "property": "Bader charges", "method": {"name": "r²SCAN, with Bader's analysis of the density", "program": "our DFT code", "known_error": "In our tests on over 100 crystals, our DFT code's and VASP's mean charges of an element differed by 0.01 e in the median, and by about 0.3 e at most, in perchlorates, where our DFT code's match a calculation with all the electrons."}, "notes": ["Sites are numbered by element in the order of the structure's list, and are given only where an element's atoms differ by 0.05 e or more.", "A Bader charge is not an oxidation state: in a salt it's usually smaller, and in an alloy it also counts how the atoms share the space.", "Our own script averages the atoms' charges, and gives any maximum of the density on a bond between two like atoms of a non-metal or metalloid to those atoms.", "Electrons between the atoms, as in an electride, count as an atom's unless the density has a maximum there."], "values": {"mean_charges_e": {"Ti": 1.57, "C": -1.95, "As": -1.6}, "charges_of_unlike_sites_e": {"Ti1": 1.74, "Ti2": 1.23, "Ti3": 1.72, "Ti4": 1.5}, "mean_basin_volumes_Å3": {"Ti": 9.2, "C": 13.3, "As": 22.7}}, "structure": {"cell": {"a": 3.165, "b": 10.261, "c": 16.1}, "sites": [["Ti", "4a", 0, 0, 0], ["Ti", "4c", 0, 0.1478, 0.25], ["Ti", "8f", 0, 0.2744, 0.5771], ["Ti", "8f", 0, 0.4641, 0.1497], ["C", "8f", 0, 0.0913, 0.123], ["C", "8f", 0, 0.3612, 0.0404], ["As", "4c", 0, 0.8377, 0.25]], "relaxed_in": "r²SCAN", "starting_structure": "a calculated one from the Alexandria database"}, "ground_state": {"method": "r²SCAN", "program": "our DFT code", "energy_above_hull_meV_per_atom": 0, "magnetic_order": "none"}, "run_times": {"this_property": ["Our DFT code, r²SCAN single point with Bader charges (22 atoms, 441 k-points): 21 s on 16 vCPUs (AMD EPYC)."]}}